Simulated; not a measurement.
{"formula": "YSi", "space_group": "P2_1/m", "property": "orbital make-up of the electronic states", "method": {"name": "r²SCAN, with Löwdin's projections of the states", "program": "our DFT code", "known_error": "In our tests on 61 crystals, our DFT code and VASP agreed within 0.05 eV on a centre and 1 point on a share nine times in ten, but another choice of orbitals often changes a share by 10 to 60% of itself, and typically moves a centre by 0.1 eV, or by 0.3 for an early metal's d and 0.7 for a metal's p."}, "notes": ["Our DFT code projects the states on free atoms' orbitals, made orthogonal by Löwdin's method, and our own script averages over energy, so counts and shares are approximate.", "A shell's centre is the mean energy of the middle 80% of its filled states, over all its element's atoms, and its marks are the means around their 10% and 90% points. Its count includes its share of the bonds, so a formally empty shell has one too.", "Energies are from the Fermi level, and states are counted down to −17 eV. A shell may have gaps between its marks, so its centre is a mean and needn't be a level. Weight in a distant band can pull a mark far out, and the centre too.", "Densities of states are of both spins, and are converged to about 5%, except beside narrow peaks and in dips. Those at the Fermi level are averaged over about 0.1 eV, so beside a steep edge they take in its tail.", "The rest of the states lies in shells that aren't named, such as most elements' outer s, or in no orbital, as between the atoms. Most metals' empty p shells aren't projected on, so their neighbours' counts and shares take in part of that weight.", "The d shell of Y is wide enough to take in part of the neighbours' states, so its weight in the filled states and at the Fermi level can be too high."], "structure": {"cell": {"a": 5.7, "b": 3.843, "c": 39.734, "beta": 93.57}, "sites": [["Y", "2e", 0.0114, 0.25, 0.086], ["Y", "2e", 0.0632, 0.25, 0.586], ["Y", "2e", 0.1482, 0.25, 0.7859], ["Y", "2e", 0.2529, 0.25, 0.9859], ["Y", "2e", 0.3216, 0.25, 0.1859], ["Y", "2e", 0.4241, 0.25, 0.3859], ["Y", "2e", 0.4764, 0.25, 0.886], ["Y", "2e", 0.6499, 0.25, 0.286], ["Y", "2e", 0.735, 0.25, 0.4859], ["Y", "2e", 0.8374, 0.25, 0.6859], ["Si", "2e", 0.1254, 0.25, 0.2576], ["Si", "2e", 0.2098, 0.25, 0.4575], ["Si", "2e", 0.3378, 0.25, 0.6575], ["Si", "2e", 0.5114, 0.25, 0.0575], ["Si", "2e", 0.5387, 0.25, 0.5575], ["Si", "2e", 0.6231, 0.25, 0.7575], ["Si", "2e", 0.7533, 0.25, 0.9576], ["Si", "2e", 0.7966, 0.25, 0.1576], ["Si", "2e", 0.9246, 0.25, 0.3575], ["Si", "2e", 0.9517, 0.25, 0.8575]], "relaxed_in": "r²SCAN", "starting_structure": "a calculated one from the Open Quantum Materials Database"}, "values": {"filled_shells": {"Y 4d": {"electrons_per_atom": 2.2, "centre_eV": -2.1, "lower_mark_eV": -6.7, "upper_mark_eV": -0.3}, "Si 3p": {"electrons_per_atom": 3.0, "centre_eV": -3.04, "lower_mark_eV": -6.4, "upper_mark_eV": -1.3}}, "states_at_the_fermi_level_per_eV_per_atom": 0.45, "mean_states_per_eV_per_atom_in_ranges_from_the_fermi_level": {"−1.5 to 0 eV": 0.45, "−0.3 to 0 eV": 0.47, "0 to 0.3 eV": 0.47, "0 to 1.5 eV": 0.45}, "shares_at_the_fermi_level_percent": {"Y 4d": 76, "Si 3p": 16, "the rest": 8}, "states_at_the_fermi_level_per_eV_per_atom_of_its_element": {"Y 4d": 0.69, "Si 3p": 0.15}}, "ground_state": {"method": "r²SCAN", "program": "our DFT code", "energy_above_hull_meV_per_atom": 0, "magnetic_order": "none"}, "notes_on_the_results": {"notes": ["Within 1.5 eV of the Fermi level the density of states, per eV and atom and averaged over about 0.1 eV, is highest (0.69) at −0.60 eV. Within 1.5 eV of the Fermi level it is lowest (0.22) at −1.30 eV."]}, "run_times": {"this_property": ["Our DFT code, r²SCAN single point with density of states (40 atoms, 162 k-points, 612-point k-mesh for the density of states): 19 min on 16 vCPUs (AMD EPYC)."]}}